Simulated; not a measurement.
{"formula": "SrAu2ZnSi", "space_group": "I-4m2", "property": "orbital make-up of the electronic states", "method": {"name": "r²SCAN, with Löwdin's projections of the states", "program": "our DFT code", "known_error": "In our tests on 61 crystals, our DFT code and VASP agreed within 0.05 eV on a centre and 1 point on a share nine times in ten, but another choice of orbitals often changes a share by 10 to 60% of itself, and typically moves a centre by 0.1 eV, or by 0.3 for an early metal's d and 0.7 for a metal's p."}, "notes": ["Our DFT code projects the states on free atoms' orbitals, made orthogonal by Löwdin's method, and our own script averages over energy, so counts and shares are approximate.", "A shell's centre is the mean energy of the middle 80% of its filled states, over all its element's atoms, and its marks are the means around their 10% and 90% points. Its count includes its share of the bonds, so a formally empty shell has one too.", "In our tests against measurement (in arXiv:1505.05245 and arXiv:2007.11150), r²SCAN put the d states of Zn and Cd 1.6 to 3.2 eV too high.", "Energies are from the Fermi level, and states are counted down to −12 eV, or −17 for Zn 3d and Si 3p. A shell may have gaps between its marks, so its centre is a mean and needn't be a level. Weight in a distant band can pull a mark far out, and the centre too.", "Densities of states are of both spins, and are converged to about 5%, except beside narrow peaks and in dips. Those at the Fermi level are averaged over about 0.1 eV, so beside a steep edge they take in its tail.", "The rest of the states lies in shells that aren't named, such as most elements' outer s, or in no orbital, as between the atoms. Most metals' empty p shells aren't projected on, so their neighbours' counts and shares take in part of that weight.", "The empty d shell of Sr is projected on for the shares, and not for the counts.", "The d shell of Sr is wide enough to take in part of the neighbours' states, so its weight at the Fermi level can be too high.", "These states are calculated without spin–orbit coupling, which would split Au 5d."], "values": {"filled_shells": {"Au 5d": {"electrons_per_atom": 9.7, "centre_eV": -5.2, "lower_mark_eV": -6.6, "upper_mark_eV": -3.7}, "Zn 3d": {"electrons_per_atom": 10.0, "centre_eV": -7.78, "lower_mark_eV": -7.9, "upper_mark_eV": -6.6}, "Si 3p": {"electrons_per_atom": 3.5, "centre_eV": -3.27, "lower_mark_eV": -6.9, "upper_mark_eV": -0.5}}, "states_at_the_fermi_level_per_eV_per_atom": 0.33, "mean_states_per_eV_per_atom_in_ranges_from_the_fermi_level": {"−1.5 to 0 eV": 0.39, "−0.3 to 0 eV": 0.36, "0 to 0.3 eV": 0.33, "0 to 1.5 eV": 0.34}, "shares_at_the_fermi_level_percent": {"Si 3p": 29, "Sr 4d": 27, "Au 5d": 9, "the rest": 35}, "states_at_the_fermi_level_per_eV_per_atom_of_its_element": {"Sr 4d": 0.44, "Au 5d": 0.075, "Zn 3d": 0.007, "Si 3p": 0.48}}, "structure": {"cell": {"a": 4.459, "c": 10.491}, "sites": [["Sr", "2a", 0, 0, 0], ["Au", "4e", 0, 0, 0.3651], ["Zn", "2c", 0, 0.5, 0.25], ["Si", "2d", 0, 0.5, 0.75]], "relaxed_in": "r²SCAN", "starting_structure": "a calculated one from the Open Quantum Materials Database"}, "ground_state": {"method": "r²SCAN", "program": "our DFT code", "energy_above_hull_meV_per_atom": 41, "magnetic_order": "none"}, "notes_on_the_results": {"notes": ["Within 1.5 eV of the Fermi level the density of states, per eV and atom and averaged over about 0.1 eV, is highest (0.43) at −0.55 eV. Within 1.5 eV of the Fermi level it is lowest (0.32) at +0.45 eV."]}, "run_times": {"this_property": ["Our DFT code, r²SCAN single point with density of states, 2 runs (5 atoms, 9×9×9 k-mesh, 16×16×16 k-mesh for the density of states): 50 to 62 s each on 4 vCPUs (AMD EPYC).", "Of these, the runs added for the analysis of the shells (methods run: r²SCAN) used 3.3 vCPU-minutes.", "Of these, the runs added for the analysis of the Fermi level (methods run: r²SCAN) used 4.1 vCPU-minutes.", "A calculation may also rest on runs that weren't added for it."]}}